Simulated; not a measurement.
{"formula": "ZrS", "space_group": "P-6m2", "property": "plasma frequency and Fermi velocity", "method": {"name": "r²SCAN", "program": "The DFT code and BoltzTraP2 26.3.1", "known_error": "In our tests on 28 metals, its plasma frequencies missed the measured ones by 13% in the median and were mostly too high, most of all in the magnets Fe and FeSn, at 1.7 and 2.6 times the measured."}, "notes": ["BoltzTraP2 interpolated the bands from 7047 irreducible k-points. The sums over the Fermi surface are at 300 K, without spin–orbit coupling. The plasma frequency is Drude's, unscreened. All electrons are taken to have one mean free path λ, which isn't calculated. Correlations that make electrons heavier are left out."], "caution": "Some of these results are doubtful; see the notes after them.", "structure": {"cell": {"a": 3.455, "c": 3.462}, "sites": [["Zr", "1a", 0, 0, 0], ["S", "1d", "1/3", "2/3", 0.5]], "relaxed_in": "r²SCAN", "starting_structure": "a calculated one from the Alexandria database"}, "values": {"plasma_frequency_eV": 1.02, "rms_fermi_velocity_1e5_m_per_s": 3.17, "resistivity_times_mean_free_path_1e-16_ohm_m2": 182, "lowest_plasma_frequency_eV": 1.0, "highest_plasma_frequency_eV": 1.05, "resistivity_times_mean_free_path_along_best_axis_1e-16_ohm_m2": 176, "resistivity_times_mean_free_path_along_worst_axis_1e-16_ohm_m2": 195}, "ground_state": {"method": "r²SCAN", "program": "dft", "energy_above_hull_meV_per_atom": 0, "magnetic_order": "none"}, "notes_on_the_results": {"notes": ["The plasma frequency is 1.00 eV in the ab plane and 1.05 along c, with a root mean square of 1.02.", "The resistivity times λ is 176 × 10⁻¹⁶ Ω m² in the ab plane and 195 along c, with a harmonic mean of 182.", "In this method it has few carriers, whose number rests on a slight overlap of the bands, so these figures are only rough."]}, "run_times": {"this_property": ["r²SCAN single point with band energies, 8 runs (2 atoms, 11×11×11 k-mesh): from 7 s (bands at 168 k-points) to 16 s (bands at 2,660 k-points) on 4 vCPUs (AMD EPYC), summing to 68 s.", "r²SCAN single point with band energies, 2 runs (2 atoms, 11×11×11 k-mesh): 7 s (bands at 3,524 k-points) and 7 s (bands at 3,523 k-points) on 16 vCPUs (AMD EPYC).", "BoltzTraP2, band interpolation and Boltzmann transport, 4 runs (2 atoms, 3 bands): from 7 s (168 irreducible k-points) to 56 s (2,660 irreducible k-points) on 4 vCPUs (Intel Xeon), summing to 83 s.", "BoltzTraP2, band interpolation and Boltzmann transport (2 atoms, 3 bands, 7,047 irreducible k-points): 6.0 min on 32 vCPUs (AMD EPYC).", "Together these used 3.4 vCPU-hours."]}}